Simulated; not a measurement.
{"material": "Pm-3n Nb₃Te(100) on Im-3m Ta(100)", "family": "joints between two conductors", "design": {"substrate": "Ta", "film": "Nb3Te", "fit": 1}, "method": "One abrupt interface between two stoichiometric slabs in vacuum, at 0 K, with the film strained to the substrate. Indices are on the axes of each space group's standard setting. Each crystal was relaxed beforehand in r²SCAN+rVV10 in VASP. The learned potential PET-MAD ranked its faces and endings, and with D3 chose the arrangement, and but for magnetic metals and some other magnets set the film's thinning and inner displacements and each slab's far face, which DFT holds as they are. r²SCAN+rVV10 in our DFT code (PAW, 480 eV, dipole correction) relaxed up to 6 Å on each side of the interface, and the same atoms of each slab alone, for up to three pairs of endings. The values are those of the pair with the highest work of separation less the cost of its two cuts, which is the potential's less what the bare slabs gain in DFT.", "check_against_measurements": {"summary": "The works were compared with published values for 30 pairs. The 6 pairs of solid elements, whose values rest on estimated surface energies, were 0.27 J/m² off (root mean square), but the 24 of a metal on a carbide, nitride or boride, mostly measured as liquid drops and then raised by 28% (the median by which the solid metals' calculated surface energies exceed their liquids' measured surface tensions), were 1.3 J/m² too high on average, and their differences hardly beat predicting none (1.15 against 1.26 J/m²). The work functions of 41 faces, nearly all of elements, were 0.31 eV off, and 0.11 eV too low on average. Works between other compounds, and the distance, are unchecked. About a fifth of the library was added after this comparison: most of its magnets, ordered alloys and semimetals, every crystal of over 24 atoms, and those with Pr, Nd or a noble gas.", "properties": {"work of separation": {"bar": "missed, with an error in a change of 1.18 J/m², against a bar of 0.45 and 1.44 for predicting no change", "least_change_taken_as_resolved": "1.45 J/m²"}, "contact potential": {"bar": "missed, with an error in a change of 0.41 eV, against a bar of 0.30 and 0.82 for predicting no change", "least_change_taken_as_resolved": "0.45 eV"}}}, "warnings": ["Nothing tests how far the two crystals would react in time, or whether this interface could be grown. Other faces, endings or oxygen contents can give very different values."], "substrate": {"formula": "Ta", "space_group": "Im-3m", "lattice_lengths_A": [3.294, 3.294, 3.294], "face": "(100)", "cells_in_the_ending": 1, "outer_planes_before_relaxing": "Ta, Ta at 1.6 Å", "bare_work_function_eV": 3.93}, "film": {"formula": "Nb3Te", "space_group": "Pm-3n", "lattice_lengths_A": [5.254, 5.254, 5.254], "face": "(100)", "cells_in_the_ending": 1, "outer_planes_before_relaxing": "Nb, Nb₂Te at 1.3 Å, Nb at 2.6 Å", "on_the_relaxed_bare_face": "each element's outermost atom lies at a depth of 0.0 Å for Nb and 1.0 Å for Te", "note": "The lattice lengths are the unstrained crystal's, and the bare levels the strained film's.", "bare_work_function_eV": 3.78}, "fit": "2 cells of Nb₃Te(100) on 5 of Ta(100), with [01-1] along [02-1], in 54.3 Å² and 75 atoms; the film is strained by −0.9% and −0.9% in the plane and +0.6% along its normal", "values": {"work_of_separation_J_per_m2": 4.15, "shortest_distance_across_A": 2.54, "contact_potential_eV": -0.14}, "standard_errors": {}, "definitions": {"work_of_separation_J_per_m2": "The energy to part the interface into two relaxed slabs, with the film still strained.", "shortest_distance_across_A": "The shortest distance between an atom of the substrate and one of the film.", "contact_potential_eV": "The film's work function less the substrate's, on the bare faces that join."}, "search": ["the learned potential PET-MAD, with D3's dispersion, relaxed 32 placings of 2 pairs of endings, and has a work of separation of 4.51 J/m² for this one", "Nb₃Te ends, before relaxing and in one cell of its face, in Nb, Nb₂Te at 1.3 Å, Nb at 2.6 Å"], "other_endings": ["in the same DFT with Nb₃Te ending in Nb₂Te, Nb at 1.3 Å, Nb₂Te at 2.6 Å, which ranks 0.94 J/m² behind: contact potential +0.00 eV and work of separation 3.18 J/m², with a bare work function of 3.92 eV for Nb₃Te and Nb–Ta nearest across (its joined cell's furthest atom, of Ta, moved 1.36 Å; less sure, for a rearranged joined cell)"], "bonding": "shortest distance across 2.54 Å (Nb–Ta, the film's atom first); contacts within 1.17 times their covalent radii and 0.7 Å of both atoms' shortest: Nb–Ta 31.3 per nm² at 2.54–3.32 Å, Te–Ta 5.5 per nm² at 2.77–3.30 Å", "structure": {"cell_A": [[3.294, 6.588, 0.0], [-6.588, 3.294, 0.0], [0.0, 0.0, 38.4]], "symbols": "Ta Ta Ta Ta Ta Ta Ta Ta Ta Ta Ta Ta Ta Ta Ta Ta Ta Ta Ta Ta Ta Ta Ta Ta Ta Ta Ta Ta Ta Ta Ta Ta Ta Ta Ta Nb Nb Te Nb Nb Nb Te Nb Nb Nb Te Nb Nb Nb Te Nb Nb Nb Te Nb Nb Nb Te Nb Nb Nb Te Nb Nb Nb Te Nb Nb Nb Te Nb Nb Nb Te Nb", "substrate_atoms": 35, "positions_from_the_learned_potential_A": [[-3.3, 3.29, 7.64], [-1.65, 4.94, 9.08], [-3.3, 3.29, 10.74], [-1.65, 4.94, 12.42], [-3.32, 3.32, 14.03], [-1.67, 4.97, 15.46], [-3.16, 4.06, 17.49], [-3.3, 6.59, 7.64], [-1.65, 8.23, 9.08], [-3.3, 6.59, 10.74], [-1.65, 8.24, 12.42], [-3.3, 6.69, 14.05], [-1.45, 8.39, 15.74], [-2.85, 6.9, 17.32], [3.29, 6.59, 7.64], [-4.95, 4.94, 9.08], [3.29, 6.59, 10.74], [-4.94, 4.94, 12.42], [-6.57, 3.3, 14.07], [-4.96, 5.1, 15.75], [-6.27, 3.34, 17.51], [-0.01, 3.29, 7.64], [1.64, 4.94, 9.08], [-0.0, 3.29, 10.74], [1.65, 4.94, 12.42], [-0.02, 3.22, 14.05], [1.69, 4.88, 15.79], [-0.56, 3.0, 17.3], [-0.01, 6.59, 7.64], [-1.65, 1.64, 9.08], [-0.0, 6.59, 10.74], [-1.65, 1.65, 12.42], [0.05, 6.55, 14.04], [-1.82, 1.39, 15.81], [-0.24, 5.8, 17.52], [-2.27, 6.16, 30.38], [-1.41, 3.57, 30.38], [0.63, 5.68, 30.76], [-0.19, 8.16, 29.37], [-0.6, 5.28, 27.98], [1.86, 6.1, 27.98], [-2.66, 7.34, 27.86], [-0.19, 8.16, 26.66], [-2.25, 6.1, 25.31], [-1.43, 3.63, 25.31], [0.63, 5.69, 25.31], [-0.19, 8.16, 23.98], [-0.59, 5.28, 22.7], [1.87, 6.1, 22.73], [-2.66, 7.33, 22.7], [-0.2, 8.19, 21.33], [-2.25, 6.1, 20.05], [-1.41, 3.64, 20.04], [0.69, 5.69, 20.14], [-0.3, 8.26, 18.55], [-0.62, 1.22, 30.38], [-3.06, 8.51, 30.38], [-4.31, 4.04, 30.76], [1.46, 3.22, 29.37], [-5.54, 3.63, 27.98], [-3.08, 4.45, 27.98], [-1.02, 2.39, 27.86], [1.46, 3.22, 26.66], [-0.6, 1.16, 25.31], [-3.07, 8.57, 25.31], [-4.31, 4.04, 25.31], [1.45, 3.22, 24.0], [-5.54, 3.64, 22.69], [-3.08, 4.45, 22.67], [-1.02, 2.39, 22.68], [1.46, 3.19, 21.38], [-0.62, 1.2, 20.05], [-3.06, 8.55, 20.1], [-4.36, 4.04, 20.04], [1.54, 3.18, 18.68]], "relaxed_positions_A": [[-3.3, 3.29, 7.64], [-1.65, 4.94, 9.08], [-3.3, 3.29, 10.74], [-1.65, 4.94, 12.42], [-3.31, 3.33, 14.03], [-1.68, 4.95, 15.44], [-3.14, 4.09, 17.54], [-3.3, 6.59, 7.64], [-1.65, 8.23, 9.08], [-3.3, 6.59, 10.74], [-1.65, 8.24, 12.42], [-3.32, 6.66, 14.06], [-1.42, 8.41, 15.77], [-2.84, 6.91, 17.3], [3.29, 6.59, 7.64], [-4.95, 4.94, 9.08], [3.29, 6.59, 10.74], [-4.94, 4.94, 12.42], [-6.58, 3.28, 14.08], [-4.97, 5.08, 15.73], [-6.32, 3.3, 17.54], [-0.01, 3.29, 7.64], [1.64, 4.94, 9.08], [-0.0, 3.29, 10.74], [1.65, 4.94, 12.42], [-0.0, 3.22, 14.06], [1.66, 4.85, 15.76], [-0.59, 2.95, 17.3], [-0.01, 6.59, 7.64], [-1.65, 1.64, 9.08], [-0.0, 6.59, 10.74], [-1.65, 1.65, 12.42], [0.02, 6.54, 14.04], [-1.82, 1.32, 15.81], [-0.29, 5.71, 17.57], [-2.27, 6.16, 30.43], [-1.41, 3.56, 30.43], [0.63, 5.68, 30.81], [-0.19, 8.15, 29.41], [-0.6, 5.27, 28.02], [1.86, 6.09, 28.03], [-2.66, 7.33, 27.9], [-0.19, 8.15, 26.71], [-2.25, 6.1, 25.36], [-1.43, 3.62, 25.36], [0.63, 5.68, 25.36], [-0.19, 8.16, 24.04], [-0.6, 5.28, 22.72], [1.86, 6.09, 22.77], [-2.66, 7.33, 22.74], [-0.2, 8.16, 21.37], [-2.29, 6.08, 20.06], [-1.37, 3.64, 20.05], [0.69, 5.7, 20.16], [-0.24, 8.21, 18.55], [-0.62, 1.21, 30.43], [-3.05, 8.51, 30.43], [-4.31, 4.03, 30.81], [1.46, 3.21, 29.41], [-5.54, 3.62, 28.02], [-3.08, 4.44, 28.03], [-1.01, 2.39, 27.9], [1.46, 3.21, 26.71], [-0.6, 1.16, 25.36], [-3.07, 8.56, 25.36], [-4.31, 4.04, 25.36], [1.46, 3.21, 24.05], [-5.54, 3.62, 22.74], [-3.08, 4.44, 22.72], [-1.02, 2.39, 22.74], [1.46, 3.2, 21.41], [-0.63, 1.18, 20.12], [-3.06, 8.56, 20.15], [-4.35, 4.0, 20.1], [1.55, 3.13, 18.65]], "largest_force_eV_per_A": 0.045}, "run_times": ["structure search with the learned potential PET-MAD and D3 (75 atoms): 126 s on 16 vCPUs (Intel Xeon).", "r²SCAN+rVV10 relaxation of a slab in our DFT code, 5 runs (35 to 75 atoms): 23 to 136 s each on 16 vCPUs (AMD EPYC, Intel Xeon).", "r²SCAN+rVV10 single point of a slab in our DFT code, 5 runs (35 to 75 atoms): 23 to 101 s each on 16 vCPUs (AMD EPYC, Intel Xeon)."]}